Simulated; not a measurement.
{"material": "amorphous Si oxynitride with 30% N", "nominal_atomic_percent": {"N": 19.05, "O": 44.44, "Si": 36.51}, "how_its_cells_were_made": "The learned potential PET-MAD-S 1.6 cooled 6 melts of about 101 atoms (starting temperature 4100 to 4400 K) at 91 to 96 K/ps, with its pressure corrected to DFT's, to 45% of their starting temperature, and then to 300 K in a few ps. VASP, in r²SCAN+rVV10 without spin, then relaxed each glass's atoms and volume at 0 K. Springs kept the hot anions from pairing. So fast a quench leaves more disorder than a real glass has, and the composition may really crystallise or unmix.", "cell": "Number 2 of 6. One cell's values scatter about the glass's.", "atoms_in_the_cell": {"N": 18, "O": 43, "Si": 35}, "structure": {"method": "A learned potential's quench, last relaxed in r²SCAN+rVV10 by our DFT code.", "cubic_cell_side_angstrom": 10.938, "positions_angstrom": {"N": [[1.1, 0.51, 9.26], [7.96, 1.2, 7.02], [1.57, 8.52, 9.24], [1.82, 6.07, 9.2], [7.11, 7.74, 5.97], [8.26, 6.85, 2.88], [1.39, 1.9, 6.58], [5.65, 10.07, 10.62], [10.08, 2.29, 9.71], [2.58, 2.29, 4.43], [8.08, 5.64, 5.1], [4.52, 1.94, 10.9], [6.08, 7.9, 1.46], [8.21, 9.07, 0.9], [3.45, 3.94, 6.56], [5.61, 2.83, 7.18], [6.77, 1.07, 9.17], [2.96, 4.61, 0.29]], "O": [[8.12, 6.59, 10.86], [2.14, 9.87, 0.41], [8.86, 10.44, 5.23], [7.23, 1.29, 4.28], [3.74, 3.32, 2.24], [5.88, 5.37, 6.51], [5.78, 6.83, 3.91], [6.31, 10.3, 5.84], [3.33, 1.69, 8.27], [9.81, 10.02, 2.89], [7.88, 6.26, 8.11], [2.67, 10.56, 4.86], [7.85, 3.51, 8.57], [5.72, 4.22, 0.85], [6.44, 10.49, 2.33], [2.42, 7.99, 5.15], [5.06, 3.61, 4.46], [1.51, 5.31, 2.6], [10.29, 0.07, 0.52], [10.08, 7.37, 9.11], [7.6, 4.23, 2.73], [9.41, 10.7, 9.11], [1.74, 9.0, 2.85], [7.66, 9.52, 7.93], [6.86, 1.99, 1.76], [4.0, 4.18, 9.07], [1.13, 4.45, 5.17], [4.14, 7.77, 10.02], [2.13, 7.23, 0.74], [0.61, 7.18, 6.94], [10.08, 4.61, 3.39], [3.9, 6.34, 2.29], [4.23, 8.81, 3.33], [8.21, 3.62, 0.24], [0.05, 9.13, 5.23], [10.82, 8.51, 1.06], [3.55, 10.23, 9.15], [1.54, 3.35, 8.95], [9.69, 4.95, 9.56], [4.81, 1.21, 3.35], [0.29, 0.63, 4.44], [5.31, 8.77, 7.92], [0.23, 6.73, 4.37]], "Si": [[8.59, 5.22, 3.52], [7.33, 6.12, 6.59], [4.28, 3.42, 0.7], [10.23, 10.29, 4.41], [5.09, 4.04, 6.02], [0.65, 7.25, 8.54], [5.54, 0.85, 10.31], [2.02, 10.11, 9.7], [10.41, 0.75, 9.95], [1.73, 0.96, 5.1], [2.46, 4.53, 9.58], [2.65, 5.7, 1.55], [7.01, 2.3, 7.94], [6.55, 9.51, 1.05], [7.11, 3.55, 1.37], [4.76, 9.17, 9.4], [1.68, 1.83, 8.3], [9.01, 3.48, 9.77], [7.77, 7.42, 1.3], [8.88, 6.32, 9.42], [8.03, 0.08, 8.38], [2.11, 3.29, 5.75], [2.58, 7.37, 9.99], [0.54, 5.23, 3.89], [6.53, 9.05, 6.87], [4.03, 2.6, 3.64], [4.09, 3.05, 7.91], [9.73, 9.72, 1.3], [2.83, 9.15, 4.07], [7.31, 7.06, 4.38], [4.98, 7.49, 2.69], [0.83, 7.75, 5.45], [6.35, 1.02, 2.95], [1.45, 8.73, 1.31], [7.58, 0.4, 5.58]]}}, "density": {"method": "The volume that VASP's r²SCAN+rVV10 gave after the learned potential's quench.", "known_error": "It was 4% from the measured density (root mean square) in 45 oxide glasses and dense films.", "g_per_cm3": 2.44}, "thermal_conductivity": {"method": "Calculated by the harmonic theory of Allen and Feldman, in r²SCAN+rVV10 without spin, by our plane-wave PAW DFT code. That relaxed the cell's atoms again at its volume, to 0.003 eV/Å, and found its force constants by perturbation theory, at 500 eV and Γ. They were interpolated to 4×4×4 wavevectors, with the long-ranged forces of the Born charges. A mode's diffusivity sums its couplings to the others by the heat flux, and we gave that sum's delta function a Gaussian's standard deviation of 1.7 meV, which is four spacings of the lower half of the modes. The modes have Bose–Einstein statistics, and the structure is frozen at every temperature. Anharmonicity, the long free paths of sound waves, any electrons' heat and a film's interfaces are left out.", "known_error": "It usually reads low, and it failed its check on films. For about 55 bulk oxide glasses at room temperature, it gave a median 0.8 of the measured value, and 0.65 to 1.1 for eight in ten. About a quarter of those were measured as diffusivities, which we multiplied by our own heat capacities. For 19 oxide and nitride films the median was 0.8 too, but that range was 0.5 to 1.6, and it predicted the changes between one laboratory's films no better than assuming none. In–Zn and In–Ga–Zn oxides read 0.45 to 0.75, and no oxide of Hf or Zr could be checked. Other temperatures are nearly unchecked, and the cold values can be much lower still, as Si₃N₄'s was at 100 K.", "at_300_k_w_per_m_k": 1.07, "along_x_y_and_z_at_300_k_w_per_m_k": [1.0, 0.976, 1.23], "by_temperature_w_per_m_k": {"100 K": 0.47, "150 K": 0.693, "200 K": 0.856, "250 K": 0.977, "300 K": 1.07, "400 K": 1.2, "500 K": 1.28, "600 K": 1.33}}, "dielectric_response": {"method": "Perturbation theory in r²SCAN+rVV10 by our DFT code, on a shifted 2×2×2 mesh, with the ions' part from the harmonic modes at Γ. One soft mode can dominate that part in a cell.", "known_error": "These weren't themselves checked against measurements. In 356 oxide cells both constants were a median 2% above those of a method in VASP, whose static constant erred by about 25% against measured oxides. That one was 1.6 to 1.8 times too high for five of nine films with much La or Zr, and only 0.4 to 0.6 of the four highest measured constants, those of Nb₂O₅, SrTa₂O₆, LaLuO₃ and a bismuth borate.", "electronic_dielectric_constant": 2.61, "static_dielectric_constant": 4.95, "mean_born_charges_e": {"N": -2.06, "O": -1.76, "Si": 3.22}}, "run_times": ["r²SCAN+rVV10 relaxation, perturbation theory with a field and Allen–Feldman sums in our DFT code (96 atoms): 301 s on 16 vCPUs (AMD EPYC)."]}